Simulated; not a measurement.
{"conductor": "Hf (hcp)", "boundary": "Σ7 (41-50)[0001] symmetric tilt boundary", "disorientation_deg": 21.8, "series": ["The resistance of grain boundaries in Hf (hcp): symmetric tilt about [0001]", "The resistance of grain boundaries in Hf (hcp): twins by 180° about the boundary's normal", "The resistance of the Σ7 (41-50)[0001] symmetric tilt boundary in hcp conductors"], "method": "Landauer transmission at zero bias between two semi-infinite perfect crystals, from plane-wave PAW DFT in our DFT code, in r²SCAN, PBEsol, LAK (the meta-GGA of Lebeda, Aschebrock and Kümmel) and PBEsol+SOC (with spin–orbit coupling), all on one structure. The junction's potential comes from a slab of 182 atoms, with about 15 Å or more of each crystal, k-points that span 38 Å or more, a Gaussian smearing of 0.1 eV and no search for lower electronic states. Each crystal's potential comes from a bulk run of its own. The plane waves fade out smoothly around 330 eV in r²SCAN, 300 eV in PBEsol, 570 eV in LAK and 300 eV in PBEsol+SOC. The conductance per area, G, is averaged over the electrons' energies at 300 K, with the atoms at rest, and is summed over 277 inequivalent k-points in r²SCAN, which the program refined. With G₁ and G₂ the perfect crystals' ballistic conductances, the specific resistance is 1/G − (1/G₁ + 1/G₂)/2, a formula that takes the arriving electrons' directions to be randomised. 1 fΩ m² is 10⁻¹⁵ Ω m². In r²SCAN, PBEsol, LAK and PBEsol+SOC we left out the program's second self-consistent run, at 300 K and on refined k-points.", "structure_found_by": "The clean boundary is flat, ordered and at 0 K. 9,937 trials on interatomic potentials, ranked by the learned potential PET-MAD, proposed its forms. r²SCAN relaxed the best in a periodic bicrystal, whose boundaries are about 12 Å apart, and this is the lowest that ended soundly, or the simplest that ties with it. It was then set between two perfect crystals at r²SCAN's lattice, which were held at the offset of that bicrystal's grains, and r²SCAN relaxed the 25 Å between them again, in a slab with about 7 Å or more of each.", "tests": "On 15 ordered grain boundaries in 11 conductors, 25 Å of each crystal in the slab changed the resistance by at most 0.5%. Relaxing a region about 10 Å thicker around each of those boundaries changed its resistance by at most 2%. As a second code, SIESTA with TBtrans repeated 200 of our smaller ordered boundaries in PBEsol, on the same structures and by the same formula. Of those, 95 had a guest, and 183 were drawn at random. It gave no result on 2 more. Our DFT code's whole resistance differed from SIESTA's by a median 1.3%, and by at most 20%.", "lab_check": "This method missed its lab check. As a share of what measured polycrystals show for each boundary crossed, which is itself uncertain by up to twofold, the median resistance of clean coincidence boundaries was about 90% in Al, 20% in Cu and 20% in Ni. Against less certain measurements it was about 50% in Au and 80% in Mo. Aluminium's coherent twin resisted 9 times as much as in its one measurement, in each of two programs. Earlier studies by this method missed too, as real boundaries in bulk metals resisted more than the calculated ones.", "doubts": ["Some of these results are doubtful; see the notes after them."], "results": {"r²SCAN": {"specific_resistance_fOhm_m2": 3.74, "conductance_per_fOhm_m2": 0.1757, "perfect_crystal's_ballistic_conductance_per_fOhm_m2": 0.513, "percent_of_channels_reflected": 65.8, "program's_estimate_of_the_k_sum's_error_in_the_conductance_percent": 0.9}, "PBEsol": {"specific_resistance_fOhm_m2": 2.98, "conductance_per_fOhm_m2": 0.2045, "perfect_crystal's_ballistic_conductance_per_fOhm_m2": 0.523, "percent_of_channels_reflected": 60.9, "program's_estimate_of_the_k_sum's_error_in_the_conductance_percent": 0.7}, "LAK": {"specific_resistance_fOhm_m2": 4.7, "conductance_per_fOhm_m2": 0.1498, "perfect_crystal's_ballistic_conductance_per_fOhm_m2": 0.506, "percent_of_channels_reflected": 70.4, "program's_estimate_of_the_k_sum's_error_in_the_conductance_percent": 0.9}, "PBEsol+SOC": {"specific_resistance_fOhm_m2": 3.04, "conductance_per_fOhm_m2": 0.1986, "perfect_crystal's_ballistic_conductance_per_fOhm_m2": 0.502, "percent_of_channels_reflected": 60.5, "program's_estimate_of_the_k_sum's_error_in_the_conductance_percent": 0.9}}, "range_across_methods_as_percent_of_their_mean": 47.7, "resistivity_that_one_such_boundary_across_a_line_every_10_nm_would_add_uOhm_cm": {"r²SCAN": 37.4, "PBEsol": 29.8, "LAK": 47.0, "PBEsol+SOC": 30.4}, "copper_calculated_likewise": {"boundary": "Σ5 (210)[001] symmetric tilt boundary", "specific_resistance_fOhm_m2": {"r²SCAN": 0.142, "PBEsol": 0.14, "LAK": 0.146}, "this_boundary's_over_that": {"r²SCAN": 26, "PBEsol": 21, "LAK": 32}}, "the_boundary": {"about": "In r²SCAN, for the clean boundary in the periodic bicrystal. A bond joins atoms within 3.84 Å. An atom is disturbed if its neighbours lie, as a root mean square, over a tenth of the shortest bond from their places in either grain. The grains are distorted even in their middles, so the bicrystal's two boundaries interact. ", "lattice_constants_A": [3.198, 3.198, 5.047], "energy_J_m2": 0.77, "excess_volume_A3_per_A2": 0.14, "repeat's_area_A2": 74.0, "the_boundary's_plane_is": "a glide plane", "disturbed_atoms_per_nm2": 40.6, "net_bonds_missing_per_nm2": 2.7, "shortest_distances_A": {"bicrystal": {"Hf–Hf": 2.87}, "bulk": {"Hf–Hf": 3.13}}}, "its_electrons": {"method": "r²SCAN", "percent_reflected_at_0.15_eV_below_the_Fermi_level_at_it_and_0.15_eV_above": [64, 66, 62]}, "structure": {"repeat_in_the_plane_A": [[5.0465, 0.0, 0.0], [0.0, 14.6573, 0.0]], "lower_crystal": {"fills_the_heights_below_A": -0.233, "vectors_A": [[5.0465, 0.0, 0.0], [0.0, 14.6573, 0.0], [0.0, -3.1409, 0.6045]], "atoms_A": [["Hf", 2.523, 8.55, 6.114], ["Hf", 0.0, 10.295, 6.718]]}, "atoms_between_A": [["Hf", 0.0, 0.868, 0.079], ["Hf", 2.523, 10.658, 0.066], ["Hf", 0.0, 12.413, 0.679], ["Hf", 2.523, 7.507, 0.67], ["Hf", 0.0, 9.263, 1.26], ["Hf", 2.523, 4.341, 1.288], ["Hf", 0.0, 6.093, 1.851], ["Hf", 2.523, 1.209, 1.888], ["Hf", 0.0, 2.936, 2.511], ["Hf", 2.523, 12.763, 2.492], ["Hf", 0.0, 14.508, 3.158], ["Hf", 2.523, 9.615, 3.079], ["Hf", 0.0, 11.372, 3.684], ["Hf", 2.523, 6.435, 3.658], ["Hf", 0.0, 8.182, 4.231], ["Hf", 2.523, 3.268, 4.327], ["Hf", 0.0, 5.03, 4.852], ["Hf", 2.523, 0.205, 4.985], ["Hf", 0.0, 1.949, 5.67], ["Hf", 2.523, 11.743, 5.514], ["Hf", 2.523, 8.544, 6.021], ["Hf", 0.0, 13.471, 6.194], ["Hf", 2.523, 5.354, 6.631], ["Hf", 0.0, 10.279, 6.591], ["Hf", 0.0, 7.095, 7.179], ["Hf", 2.523, 2.29, 7.593], ["Hf", 0.0, 4.154, 7.987], ["Hf", 2.523, 13.832, 8.062], ["Hf", 2.523, 10.626, 8.417], ["Hf", 2.523, 7.467, 8.862], ["Hf", 0.0, 0.851, 8.776], ["Hf", 0.0, 12.324, 9.058], ["Hf", 0.0, 9.196, 9.398], ["Hf", 2.523, 4.566, 9.743], ["Hf", 0.0, 6.546, 10.726], ["Hf", 0.0, 3.266, 10.833], ["Hf", 2.523, 12.377, 10.916], ["Hf", 2.523, 1.018, 10.931], ["Hf", 2.523, 9.011, 11.289], ["Hf", 0.0, 13.828, 11.758], ["Hf", 0.0, 10.871, 11.822], ["Hf", 2.523, 3.542, 12.634], ["Hf", 2.523, 6.499, 12.697], ["Hf", 0.0, 1.682, 13.167], ["Hf", 0.0, 8.346, 13.524], ["Hf", 0.0, 5.049, 13.539], ["Hf", 2.523, 10.595, 13.623], ["Hf", 2.523, 13.874, 13.73], ["Hf", 0.0, 11.895, 14.713], ["Hf", 2.523, 1.867, 15.058], ["Hf", 2.523, 4.996, 15.398], ["Hf", 2.523, 8.18, 15.679], ["Hf", 0.0, 0.139, 15.594], ["Hf", 0.0, 3.297, 16.039], ["Hf", 0.0, 6.503, 16.393], ["Hf", 2.523, 11.482, 16.469], ["Hf", 0.0, 9.618, 16.863], ["Hf", 2.523, 14.424, 17.277], ["Hf", 2.523, 2.95, 17.865], ["Hf", 0.0, 12.683, 17.824], ["Hf", 2.523, 6.142, 18.261], ["Hf", 0.0, 1.215, 18.435], ["Hf", 0.0, 4.415, 18.941], ["Hf", 2.523, 9.278, 18.786], ["Hf", 0.0, 7.533, 19.47], ["Hf", 2.523, 12.358, 19.604], ["Hf", 0.0, 10.597, 20.128], ["Hf", 2.523, 0.854, 20.225], ["Hf", 0.0, 13.763, 20.797], ["Hf", 2.523, 4.043, 20.771], ["Hf", 0.0, 2.286, 21.376], ["Hf", 2.523, 7.18, 21.297], ["Hf", 0.0, 5.434, 21.963], ["Hf", 2.523, 10.265, 21.945], ["Hf", 0.0, 8.537, 22.568], ["Hf", 2.523, 13.422, 22.605], ["Hf", 0.0, 11.669, 23.167], ["Hf", 2.523, 1.934, 23.196], ["Hf", 0.0, 0.178, 23.785], ["Hf", 2.523, 5.084, 23.777], ["Hf", 0.0, 3.33, 24.389], ["Hf", 2.523, 8.197, 24.376]], "upper_crystal": {"fills_the_heights_above_A": 24.688, "vectors_A": [[-5.0465, 0.0, 0.0], [0.0, -14.6573, 0.0], [0.0, 3.1409, 0.6045]], "atoms_A": [["Hf", 2.523, 6.107, 18.342], ["Hf", 5.047, 4.362, 18.946]]}}, "notes_on_the_results": {"doubts": ["Its disturbed atoms lie in separate layers, or spread over more than 9 Å, so it may include a fault beside the named boundary, and its values are those of the whole.", "Few or none of the search's random starts led straight to this form, so a lower one may well exist.", "The bicrystal in which it was searched was distorted even in its grains' middles, so thicker grains may have another form.", "Most of that bicrystal's atoms fit neither grain, so this is a wide layer, whose form may depend on the cell."]}, "run_times": ["r²SCAN relaxation between two leads, in our DFT code (130 atoms): 497 s on 32 vCPUs (Intel Xeon).", "r²SCAN transmission in our DFT code (182 atoms): 2,636 s on 32 vCPUs (Intel Xeon).", "PBEsol transmission in our DFT code (182 atoms): 2,955 s on 32 vCPUs (Intel Xeon).", "LAK transmission in our DFT code (182 atoms): 3,174 s on 32 vCPUs (AMD EPYC).", "PBEsol+SOC transmission in our DFT code (182 atoms): 899 s on one H100."]}